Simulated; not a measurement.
{"formula": "V4WFe5", "space_group": "P4/mmm", "property": "electric field gradients and quadrupole couplings", "method": {"name": "r²SCAN", "program": "dft", "known_error": "In our tests on 74 crystals, none a known magnet or with a U, 83 quadrupole couplings lay typically 10% from the measured ones, but small ones can be far off, and in four salts with nearly degenerate d orbitals Fe's Mössbauer splittings were mostly 1.6 to 3 times too large."}, "notes": ["The gradients are for atoms at rest. Vzz is the tensor's principal value of largest size. A coupling is the size of eQVzz/h, for the isotope's tabulated quadrupole moment Q (Stone, IAEA, INDC(NDS)-0833, 2021). A site's number counts its element's sites in the structure's order.", "Spin–orbit coupling is left out, which can move the gradients at and beside W. In our tests it moved some heavy elements' by next to nothing, and Bi's in Bi₂Se₃ by over half.", "We haven't compared a gradient at W with measurement, so the known error doesn't cover it.", "The gradients are those of the magnetic state, whose order, uneven filling of the orbitals or slight distortion can give a site a gradient or an asymmetry that the structure's symmetry forbids. Where it makes a site's atoms differ, the largest is given. An NQR line leaves out the hyperfine field of that order, which would split it.", "The remaining notes are on the crystal's structure and ground state.", "r²SCAN puts the magnetic metals Cr, Fe and Co too low in energy beside many of their compounds, so one that has been made can seem unstable, most of all where that element is among its competing phases.", "r²SCAN can give a metal moments that are too large, or that the real one lacks, and can choose the wrong order."], "caution": "Some of these results are doubtful; see the notes after them.", "values": {"sites": {"V1": {"Vzz_1e21_V_per_m2": -0.38, "asymmetry": 0.0, "Vzz_axis": "along c", "isotope": "51V", "quadrupole_coupling_size_MHz": 0.475, "highest_NQR_line_MHz": 0.102}, "V2": {"Vzz_1e21_V_per_m2": -0.05, "asymmetry": 0.0, "Vzz_axis": "along c", "isotope": "51V", "quadrupole_coupling_size_MHz": 0.066, "highest_NQR_line_MHz": 0.014}, "W": {"Vzz_1e21_V_per_m2": 4.83, "asymmetry": 0.0}, "Fe1": {"Vzz_1e21_V_per_m2": null}, "Fe2": {"Vzz_1e21_V_per_m2": -0.6, "asymmetry": 0.0}, "Fe3": {"Vzz_1e21_V_per_m2": -0.47, "asymmetry": 0.0}}}, "structure": {"cell": {"a": 2.948, "c": 14.799}, "sites": [["V", "2g", 0, 0, 0.2027], ["V", "2g", 0, 0, 0.4009], ["W", "1a", 0, 0, 0], ["Fe", "1d", 0.5, 0.5, 0.5], ["Fe", "2h", 0.5, 0.5, 0.1077], ["Fe", "2h", 0.5, 0.5, 0.3017]], "relaxed_in": "r²SCAN", "starting_structure": "a calculated one from the Alexandria database"}, "ground_state": {"method": "r²SCAN", "program": "dft", "energy_above_hull_meV_per_atom": 120, "magnetic_order": "ferrimagnetic"}, "notes_on_the_results": {"notes": ["In 10²¹ V/m², Vzz comes out as +0.19 (asymmetry 0.00) at Fe1. That isn't given as a value, since it changes much with the k-points.", "At V2, a coarser mesh of k-points changes the gradient by 14%.", "By Löwdin's projections, V1's d orbitals hold 3.96 electrons, and dxy + dx²−y² − (dxz + dyz)/2 − dz² is −0.02, with z along the axis of Vzz; V2's d orbitals hold 3.95 electrons, and dxy + dx²−y² − (dxz + dyz)/2 − dz² is 0.00, with z along the axis of Vzz. These counts move charge from anions to cations, so they compare only between sites with like neighbours, and to about 0.03 electron. A positive imbalance makes Vzz more positive, but uneven p orbitals, which aren't counted, often outweigh it.", "At W, Fe2 and Fe3, a coarser mesh of k-points may change the gradient by up to a quarter, or by 0.04 × 10²¹ V/m² where it is small."]}, "run_times": {"this_property": ["r²SCAN single point with electric field gradients, 2 runs (10 atoms, spin-polarised): 51 s (1,350 k-points) and 2.2 min (3,136 k-points) on 16 vCPUs.", "r²SCAN single point (10 atoms, 676 k-points, spin-polarised): 1.9 min on 4 vCPUs (AMD EPYC).", "Together these used 57 vCPU-minutes."]}}